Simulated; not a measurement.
{"formula": "Lu4Hf3O12", "space_group": "P-1", "property": "point defect", "of": {"defect": "Cl on O's site", "site": ["O", "2i", 0.4142, 0.5812, 0.1787]}, "method": {"name": "r²SCAN supercell at one k-point, searched from several starting structures in PBEsol, corrected for its size, and set against HSE06's band edges", "program": "VASP 6.6.1, with our DFT code for the band edges and the permittivity, and pydefect 0.10.1 for the correction"}, "notes": ["The remaining notes are on the crystal's structure and ground state.", "The gap in r²SCAN is typically 20 to 30% too narrow, by our tests.", "With spin–orbit coupling a gap in r²SCAN is usually too narrow, so it needn't be nearer the real one than the gap without."], "caution": "Some of these results are doubtful; see the notes after them.", "structure": {"cell": {"a": 6.237, "b": 6.259, "c": 6.438, "alpha": 99.86, "beta": 98.75, "gamma": 99.48}, "sites": [["Lu", "2i", 0.3063, 0.1349, 0.6112], ["Lu", "2i", 0.3882, 0.6986, 0.8662], ["Hf", "1a", 0, 0, 0], ["Hf", "2i", 0.1509, 0.6039, 0.3291], ["O", "2i", 0.0284, 0.6771, 0.8864], ["O", "2i", 0.0822, 0.9185, 0.3075], ["O", "2i", 0.1721, 0.4267, 0.5736], ["O", "2i", 0.3157, 0.0699, 0.941], ["O", "2i", 0.4142, 0.5812, 0.1787], ["O", "2i", 0.4149, 0.8116, 0.5681]], "relaxed_in": "r²SCAN", "starting_structure": "a guess, made by putting other elements into another crystal's structure, and relaxing or resizing it with learned potentials"}, "values": {"host_band_gap_eV": 6.2, "stable_charges": [1, 0], "further_charges_may_be_stable": true, "transition_levels": [{"charges": "+1/0", "above_valence_band_eV": 5.08, "below_conduction_band_eV": 1.12, "kind": "electron localised at the defect"}], "formation_energy_with_fermi_level_at_valence_band_top_eV": {"+1": -1.96, "0": 3.12}, "formation_energy_with_fermi_level_in_mid_gap_eV": 1.14, "growth_for_these_energies": {"favours_the_defect": "most", "chemical_potentials_from_elements_at_0_K_eV": {"Cl": -3.24, "O": -5.67}, "in_equilibrium_with": ["solid HfO₂ from the Materials Project", "solid Hf₆O (structure by analogy)", "solid LuOCl (structure by analogy)"]}, "unpaired_electrons": {"+1": 0, "0": 1}, "capture_of_a_carrier": {"charge_before": 0, "captures": "hole", "zero_phonon_line_eV": 5.08, "relaxation_energy_eV": 1.25, "mean_phonon_energy_meV": 51, "huang_rhys_factor": 24.7, "classical_barrier_to_nonradiative_capture_eV": 2.93, "emission_peak_if_radiative_eV": 3.83, "emission_width_at_300_K_eV": 0.68}}, "ground_state": {"method": "r²SCAN", "program": "our DFT code", "energy_above_hull_meV_per_atom": 0, "magnetic_order": "none"}, "notes_on_the_results": {"notes": ["Charges from +1 to −3 were calculated, in a supercell of 76 atoms whose images lie 9.5 Å apart. There, at one mean-value k-point, away from Γ, VASP relaxed 23 defect structures with PBEsol, and then, with r²SCAN, the best at each charge that the defect held. A relaxation stops, often at its first step in the second functional, once it is predicted to gain under 4 meV more in the first or 8 meV in the second, and that gain is counted. One that runs out of steps may have up to 50 meV left. The size correction (after Kumagai and Oba) uses a static permittivity of 16.2 to 19.9 by axis. Of three sites it is on the one that is lowest at a charge of +1, by 0.15 and 0.21 eV in PBEsol. Its other charges were started only there, and on another site its levels may differ. Of the six sites that O has, only three were calculated.", "Aligned by the mean electrostatic potential, HSE06's valence-band top lies 0.82 eV below r²SCAN's, and its conduction-band bottom 0.32 eV above r²SCAN's, whose gap is 5.06 eV with the supercell's settings. These values leave out spin–orbit coupling, which narrows the ground state's gap by 0.15 eV. Unless it is said below, a deep level stays put while those edges move, so its depth changes by that edge's shift.", "At the level (+1/0) the electron is localised on a single Hf (one with 1 Cl and 5 O neighbours). Its energy is taken from the orbital that it fills, in the distorted cell with that orbital empty, since r²SCAN would spread it out, and moves with the conduction-band bottom from r²SCAN to HSE06.", "At a charge of +1, it has 1 Hf at 2.40 Å, 3 Lu at 2.53 to 2.69 Å and 4 O at 2.72 to 2.87 Å, where O had 1 Hf at 2.04 Å, 3 Lu at 2.25 to 2.34 Å and 4 O at 2.67 to 2.89 Å. At a charge of −3, it has 1 Hf at 2.42 Å, 3 Lu at 2.58 to 2.73 Å and 4 O at 2.69 to 2.83 Å, where O had 1 Hf at 2.04 Å, 3 Lu at 2.25 to 2.34 Å and 4 O at 2.67 to 2.89 Å. At a charge of 0 the defect has the localised electron. 46% of its orbital is on one Hf, with 24% in all on two Lu nearby. The Hf's 5 bonds to O, of 2.01 to 2.12 Å, change by between −0.03 and +0.15 Å, and its bond to Cl, of 2.40 Å, lengthens by 0.04 Å. The Hf moves 0.21 Å relative to those neighbours.", "At a charge of 0 the defect can capture a hole from the valence-band top, which frees 5.08 eV. The atoms then move, by 5.9 amu^½ Å in mass-weighted distance, and give 1.25 eV to phonons, so the emission peaks at 3.83 eV. Of that relaxation, 0.30 eV is the correction for the cell's size, mostly for the ions' polarisation beyond it. The motion and its forces are only those within the cell. By the forces that set off that motion, the phonons' mean energy is 51 meV, and so the Huang–Rhys factor is 25. That makes the band 0.59 eV wide at half its height in the cold, and 0.68 eV at 300 K. The two states' parabolas cross 2.9 eV up, which is the classical barrier to capture without light. Any error in HSE06's gap passes into these energies. Stiff modes rule the phonons' mean energy, so the Huang–Rhys factor is a lower bound. In our tests in GaN, this method's emission peaks were 0.15 to 0.9 eV too low.", "A charge more negative than −1 would be unusual for this defect, and isn't counted. Its last electrons may be trapped on the host's atoms beside it. By this method an electron also traps itself in the perfect crystal, by 0.60 eV, so no more than the rest of its depth binds it to the defect. Whether a charge more negative than 0 is stable isn't known, since that turns on an energy that this method can't give.", "These numbers aren't settled, and are only for information. With the Fermi level at the valence-band top, the formation energy came out at 8.60 eV at a charge of −1, 13.72 eV at −2 and 19.00 eV at −3. Counted from the valence-band top, the runs put the level (0/−3) at 5.29 eV.", "Cl₂ and O₂ are taken as no richer than at 1000 K and 1 bar, and all else is at 0 K. With the Fermi level less than 1.96 eV above the valence-band top its energy is below zero, so it would form until it had pushed the Fermi level back.", "Only the nearest neighbours are listed, so longer bonds may be left out. HSE06 often makes so wide a gap too narrow, by a few tenths of an eV or, in the widest, by over 2 eV, so levels may lie further from one edge or both than is given, and one just inside the true gap may be missed. The edges' error also passes into the formation energies of charged states, and of those with a shallow or localised carrier."], "on_the_method": {"known_error": "Twenty donors' levels were 0.15 eV from measured ones on average, but the seven deeper than 0.1 eV were 0.4 off and the worst 1.4; formation energies were 0.5 eV off for Schottky and Frenkel pairs, nearly all in halides, and a like calculation of neutral oxygen vacancies was 0.8 eV off."}}, "run_times": {"this_property": ["Our DFT code, r²SCAN single point (19 atoms, 48 k-points): 23 s on 4 vCPUs (AMD EPYC).", "Our DFT code, HSE06 single point with band energies (19 atoms, 3×3×3 k-mesh, bands at 6 k-points): 2.7 min on 16 vCPUs (AMD EPYC).", "Our DFT code, r²SCAN single point with band energies (19 atoms, 100 k-points, bands at 4 k-points): 15 s on 16 vCPUs (AMD EPYC).", "Our DFT code, r²SCAN DFPT Γ-point phonons, permittivity and Born charges with their ground state (19 atoms, 48 k-points, further k-points of its own for the field's response): 81 s on 16 vCPUs (AMD EPYC).", "pydefect, finite-size charge corrections, 29 runs: 2 to 4 s each on 4 vCPUs, summing to 71 s.", "Its runs, timed or not, include those on the perfect crystal, and any on an element, but not those behind its hull of competing phases."]}}